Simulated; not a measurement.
{"formula": "ScPtZn3", "space_group": "Pm-3m", "property": "electric field gradients and quadrupole couplings", "method": {"name": "r²SCAN", "program": "dft", "known_error": "In our tests on 74 crystals, 83 quadrupole couplings of various elements lay typically 10% from the measured ones, and within 25% four times in five, though small ones can be far off."}, "notes": ["Spin–orbit coupling is left out, which can move the gradients at and beside Pt. In our tests it moved some heavy elements' by next to nothing, and Bi's in Bi₂Se₃ by over half."], "caution": "Some of these results are doubtful; see the notes after them.", "values": {"sites": null}, "structure": {"cell": {"a": 6.217}, "sites": [["Sc", "3c", 0, 0.5, 0.5], ["Pt", "3d", 0.5, 0, 0], ["Zn", "1b", 0.5, 0.5, 0.5], ["Zn", "8g", 0.2188, 0.2188, 0.2188]], "relaxed_in": "r²SCAN", "starting_structure": "a calculated one from the Alexandria database"}, "ground_state": {"method": "r²SCAN", "program": "dft", "energy_above_hull_meV_per_atom": 17, "magnetic_order": "none"}, "notes_on_the_results": {"notes": ["The gradients are for atoms at rest. Vzz is the tensor's principal value of largest size, in 10²¹ V/m², and η its asymmetry. A site's number counts its element's sites in the structure's order. None is given as a value, since a gradient at Pt didn't settle.", "The gradient at Pt didn't settle, since its Vzz of about −1.60 changes by 0.46 on a coarser mesh of k-points.", "Vzz at other sites: Sc +3.01, Zn1 0 by symmetry, Zn2 +7.44.", "At another element's site that isn't called unsure, a coarser mesh of k-points may change the gradient by up to a quarter, or by 0.04 × 10²¹ V/m² where it is small."]}, "run_times": {"this_property": ["r²SCAN single point with electric field gradients, 2 runs (15 atoms, 800 eV cutoff): 53 s (500 k-points) and 83 s (864 k-points) on 4 vCPUs (AMD EPYC)."]}}